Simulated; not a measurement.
{"formula": "La6Ge2AsTe3", "space_group": "C2/m", "property": "electric field gradients and quadrupole couplings", "method": {"name": "r²SCAN+rVV10", "program": "dft", "known_error": "In our tests on 74 crystals, 83 quadrupole couplings of various elements lay typically 10% from the measured ones, and within 25% four times in five, though small ones can be far off."}, "notes": ["The gradients are for atoms at rest. Vzz is the tensor's principal value of largest size. A coupling is the size of eQVzz/h, for the isotope's tabulated quadrupole moment Q (Stone, IAEA, INDC(NDS)-0833, 2021). A site's number counts its element's sites in the structure's order.", "Spin–orbit coupling is left out, which can move the gradients at and beside Te. In our tests it moved some heavy elements' by next to nothing, and Bi's in Bi₂Se₃ by over half."], "caution": "Some of these results are doubtful; see the notes after them.", "values": {"sites": {"La1": {"Vzz_1e21_V_per_m2": 2.61, "asymmetry": 0.26, "isotope": "139La", "quadrupole_coupling_size_MHz": 13.0, "highest_NQR_line_MHz": 2.76}, "La2": {"Vzz_1e21_V_per_m2": 0.71, "asymmetry": 0.41, "isotope": "139La", "quadrupole_coupling_size_MHz": 3.55, "highest_NQR_line_MHz": 0.747}, "La3": {"Vzz_1e21_V_per_m2": -2.8, "asymmetry": 0.1, "isotope": "139La", "quadrupole_coupling_size_MHz": 13.9, "highest_NQR_line_MHz": 2.99}, "Ge": {"Vzz_1e21_V_per_m2": 1.19, "asymmetry": 0.18, "isotope": "73Ge", "quadrupole_coupling_size_MHz": 5.64, "highest_NQR_line_MHz": 0.938}, "As": {"Vzz_1e21_V_per_m2": 1.35, "asymmetry": 0.68, "Vzz_axis": "at 56° to its shortest bond (to La)", "isotope": "75As", "quadrupole_coupling_size_MHz": 10.1, "highest_NQR_line_MHz": 5.45}, "Te1": {"Vzz_1e21_V_per_m2": -1.19, "asymmetry": 0.57}, "Te2": {"Vzz_1e21_V_per_m2": -0.73, "asymmetry": 0.18}}}, "structure": {"cell": {"a": 19.699, "b": 4.467, "c": 9.058, "beta": 104.38}, "sites": [["La", "4i", 0.162, 0, 0.0986], ["La", "4i", 0.1723, 0, 0.5691], ["La", "4i", 0.4933, 0, 0.7626], ["Ge", "4i", 0.3343, 0, 0.6688], ["As", "2a", 0, 0, 0], ["Te", "2c", 0, 0, 0.5], ["Te", "4i", 0.3343, 0, 0.1665]], "relaxed_in": "r²SCAN+rVV10", "starting_structure": "a calculated one from the Alexandria database"}, "ground_state": {"method": "r²SCAN+rVV10", "program": "dft", "energy_above_hull_meV_per_atom": 0, "magnetic_order": "none"}, "notes_on_the_results": {"notes": ["By Löwdin's projections, As's p orbital along the axis of Vzz holds 1.34 electrons, and the two across it 1.32 each on average. These counts move charge from anions to cations, so they compare only between sites with like neighbours, and to about 0.03 electron. In our tests an imbalance of under 0.2 electron followed the gradient poorly.", "At La1, La2, La3, Ge, Te1 and Te2, a coarser mesh of k-points may change the gradient by up to a quarter, or by 0.04 × 10²¹ V/m² where it is small."]}, "run_times": {"this_property": ["r²SCAN+rVV10 single point with electric field gradients, 2 runs (12 atoms): 25 s (270 k-points) and 37 s (525 k-points) on 16 vCPUs (AMD EPYC).", "r²SCAN+rVV10 single point (12 atoms, 270 k-points): 30 s on 16 vCPUs (AMD EPYC).", "Together these used 25 vCPU-minutes."]}}